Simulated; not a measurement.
{"formula": "Fe3PtAs8", "space_group": "P2/m", "property": "relaxed structure and formation energy", "method": {"name": "r²SCAN", "program": "dft", "known_error": "On magnetic metals in our tests, it missed measured formation enthalpies by 0.08 eV per atom and volumes by 2% on average. Its competing phases and elements may have used any of our builds. Put on one zero, their energies agreed within 0.13 meV per atom in nine of ten, but about one magnetic run in fifty ended in another state."}, "notes": ["A learned potential took the relaxation's first steps, and DFT finished it. No distortion of lower symmetry was looked for, except any that an order of spins or orbitals brings, so the crystal may be unstable against one.", "The values with spin–orbit coupling rest on a further run, with no atom moved and the spins started along c. All the others leave it out.", "The hull is built from a list of measured and predicted phases of these elements, in the same method. Most of those were relaxed by a learned potential and then loosely by DFT, which in a few left the potential's cell as it was.", "In our tests the cohesive energies of 22 transition metals missed by 0.4 eV per atom on average, and a compound carries its elements' errors in proportion.", "The states at the Fermi level are averaged over about 0.1 eV.", "A label such as Fe1 counts that element's sites, in the structure's order.", "Our list of phases has no other structure of this formula, so none was compared.", "r²SCAN puts the magnetic metals Cr, Fe and Co too low in energy beside many of their compounds, so one that has been made can seem unstable, most of all where that element is among its competing phases. In our tests, the formation energies of CoSb, Co₂P, Zr₂Co, HfCo₂, FeGe, FeSi and Cr₃Si lay about 0.1 to 0.2 eV per atom above measured ones, but those of Pt's alloys with Cr or Fe (CrPt₃, FePt, FePt₃ and Fe₃Pt) lay about as far below.", "r²SCAN can give a metal moments that are too large, or that the real one lacks, and can choose the wrong order."], "caution": "Some of these results are doubtful; see the notes after them.", "values": {"formation_energy_eV_per_atom": -0.212, "energy_above_hull_meV_per_atom": 37, "cohesive_energy_eV_per_atom": 3.76, "band_gap_eV": 0.0, "states_at_fermi_level_per_eV_per_atom": 0.18, "unenhanced_sommerfeld_coefficient_mJ_per_K2_per_mol_of_atoms": 0.43, "density_g_per_cm3": 8.09, "volume_Å3_per_atom": 16.45, "magnetic_order": "ferrimagnetic", "kind_of_order_is_decided_in_this_method": false, "net_moment_μB_per_formula_unit": 0.13, "formation_energy_with_spin_orbit_eV_per_atom": -0.21, "band_gap_with_spin_orbit_eV": 0.0, "states_at_fermi_level_with_spin_orbit_per_eV_per_atom": 0.19, "dimensions_of_bonding": 3, "is_polar": false, "nearest_neighbours_Å": {"Fe–As": 2.32, "Pt–As": 2.5}, "neighbours": {"Fe1": "6 As (2 at 2.41 and 4 at 2.42 Å) [FeAs₆ octahedron, angles 82 to 98°]", "Fe2": "6 As at 2.32 to 2.39 Å [FeAs₆ octahedron, angles 84 to 96°]", "Pt": "6 As (4 at 2.50 and 2 at 2.51 Å) [PtAs₆ octahedron, angles 79 to 101°]", "As1": "2 Fe at 2.37 Å, 1 As at 2.47 Å and 1 Pt at 2.51 Å", "As2 and As3": "3 Fe at 2.35 to 2.42 Å and 1 As at 2.47 to 2.51 Å", "As4": "1 Fe at 2.32 Å, 1 As at 2.46 Å and 2 Pt at 2.50 Å"}, "shortest_distances_of_other_pairs_Å": {"Fe–Fe": 3.19, "Pt–Pt": 3.19}, "lowest_mixture_of_other_formulas": [{"formula": "FeAs2", "space_group": "Pnnm", "share_of_atoms": 0.75, "formation_energy_eV_per_atom": -0.134, "structure_is_from": "the Materials Project"}, {"formula": "PtAs2", "space_group": "Pa-3", "share_of_atoms": 0.25, "formation_energy_eV_per_atom": -0.592, "structure_is_from": "the Materials Project"}], "energy_above_that_mixture_meV_per_atom": 37}, "structure": {"cell": {"a": 5.159, "b": 3.187, "c": 12.006, "beta": 89.83}, "sites": [["Fe", "1a", 0, 0, 0], ["Fe", "2n", 0.4964, 0.5, 0.7518], ["Pt", "1c", 0, 0, 0.5], ["As", "2m", 0.1867, 0, 0.6926], ["As", "2m", 0.1948, 0, 0.1826], ["As", "2n", 0.3158, 0.5, 0.9321], ["As", "2n", 0.333, 0.5, 0.4271]], "relaxed_in": "r²SCAN", "before_relaxation": {"source": "a guess, made by putting other elements into a structure that a learned potential had relaxed, and scaling its cell", "space_group": "P2/m", "cell": {"a": 5.345, "b": 3.008, "c": 12.143, "beta": 90.26}, "sites": [["Fe", "1a", 0, 0, 0], ["Fe", "2n", 0.4961, 0.5, 0.7529], ["Pt", "1c", 0, 0, 0.5], ["As", "2m", 0.1786, 0, 0.6953], ["As", "2m", 0.1914, 0, 0.1747], ["As", "2n", 0.3153, 0.5, 0.9328], ["As", "2n", 0.341, 0.5, 0.4249]]}}, "notes_on_the_results": {"notes": ["Another order lies about as low in the rougher runs, and the net moment is small, so the kind of order isn't decided.", "Through its 6 As, Fe1 shares edges with 2 Fe, and corners with 8 Fe (Fe–As–Fe 125°). Through its 6 As, Fe2 shares edges with 2 Fe, and corners with 4 Fe (Fe–As–Fe 125°) and 4 Pt. Through its 6 As, Pt shares edges with 2 Pt, and corners with 8 Fe.", "The formation energy is relative to ferromagnetic bcc Fe, fcc Pt and black As (not its usual form)."]}, "run_times": {"relaxation_and_ground_state": ["The learned potential PET-OMat, first guess at the structure, which DFT may not use (12 atoms): 14 s on 4 vCPUs (AMD EPYC).", "r²SCAN single point, 2 runs (12 atoms): 17 s (160 k-points, light settings) and 32 s (48 k-points, spin-polarised) on 4 vCPUs (Intel Xeon).", "r²SCAN single point, 36 runs (spin-polarised): from 9 s (12 atoms, 160 k-points, light settings) to 7.7 min (48 atoms, 128 k-points) on 16 vCPUs, summing to 25 min.", "r²SCAN relaxation, 16 runs (spin-polarised): from 34 s (12 atoms, 160 k-points, 9 steps) to 6.1 min (48 atoms, 63 k-points, 12 steps) on 16 vCPUs, summing to 24 min.", "r²SCAN single point with band energies (12 atoms, 420 k-points, bands at 300 k-points, spin-polarised): 51 s on 16 vCPUs (AMD EPYC).", "r²SCAN single point with density of states (12 atoms, 108 k-points, 864-point k-mesh for the density of states, spin-polarised): 44 s on 16 vCPUs (Intel Xeon).", "r²SCAN+SOC single point with density of states (12 atoms, 108 k-points, 864-point k-mesh for the density of states): 90 s on 16 vCPUs (AMD EPYC).", "Together these used 14 vCPU-hours."]}}